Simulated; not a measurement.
{"formula": "CuNi2O4", "space_group": "Fd-3m", "property": "Bader charges", "method": {"name": "r²SCAN+U (U = 2.4 eV on Ni), with Bader's analysis of the density", "program": "our DFT code", "known_error": "In our tests on over 100 crystals, our DFT code's and VASP's mean charges of an element differed by 0.01 e in the median, and by about 0.3 e at most, in perchlorates, where our DFT code's match a calculation with all the electrons."}, "notes": ["A Bader charge is not an oxidation state: in a salt it's usually smaller, and in an alloy it also counts how the atoms share the space.", "Our own script averages the atoms' charges, and gives any maximum of the density on a bond between two like atoms of a non-metal or metalloid to those atoms.", "Electrons between the atoms, as in an electride, count as an atom's unless the density has a maximum there.", "The remaining notes are on the crystal's structure and ground state.", "r²SCAN binds monovalent Cu in oxides too weakly against divalent Cu and the metal, by about 0.1 eV for each Cu atom in our test against measurement. So it makes Cu₂O unstable against CuO and Cu, though the real one is stable.", "r²SCAN+U can choose the wrong magnetic order, or give one to a crystal that really has none."], "caution": "The crystal's structure or ground state is in some doubt; see the notes after the results.", "values": {"mean_charges_e": {"Cu": 1.22, "Ni": 1.43, "O": -1.02}, "mean_basin_volumes_Å3": {"Cu": 10.5, "Ni": 7.5, "O": 10.6}}, "structure": {"origin_choice": 2, "cell": {"a": 8.162}, "sites": [["Cu", "8a", 0.125, 0.125, 0.125], ["Ni", "16d", 0.5, 0.5, 0.5], ["O", "32e", 0.2602, 0.2602, 0.2602]], "relaxed_in": "r²SCAN+U (U = 2.4 eV on Ni)", "starting_structure": "a calculated one from the Materials Project"}, "ground_state": {"method": "r²SCAN+U", "program": "our DFT code", "energy_above_hull_meV_per_atom": 28, "magnetic_order": "ferrimagnetic"}, "notes_on_the_results": {"notes": ["The remaining notes are on the crystal's structure and ground state.", "The crystal comes out as a metal with its U, which suits insulators: a U favours moments, and an order of charges or orbitals that would open a gap can be missed."]}, "run_times": {"this_property": ["Our DFT code, r²SCAN+U single point with Bader charges (14 atoms, 9×9×9 k-mesh, spin-polarised): 56 s on 4 vCPUs (AMD EPYC)."]}}